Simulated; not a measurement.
{"formula": "C16H8O10V2", "space_group": "I4_122", "property": "band gap", "method": {"name": "HSE06, without phonons or spin–orbit coupling", "program": "dft", "known_error": "In our tests on seven magnetic oxides of Ti or V, HSE06's gap was 0.9 to 2.2 eV wider than the measured one."}, "notes": ["Excitations within a partly filled d shell can absorb light far below this gap.", "Coordinates of k are in the reciprocal axes of the conventional cell.", "The remaining notes are on the crystal's structure and ground state.", "r²SCAN+rVV10 can choose the wrong magnetic order, or give one to a crystal that really has none."], "values": {"band_gap_eV": 3.12, "gap_type": "indirect, but nearly direct", "valence_top_at": "zone-boundary point k = (0.5, 0.5, 0)", "conduction_bottom_at": "Γ", "least_direct_gap_eV": 3.14, "least_direct_gap_at": "zone-boundary point k = (0.5, 0.5, 0)"}, "structure": {"cell": {"a": 15.106, "c": 12.076}, "sites": [["V", "8e", 0.1896, 0.8104, 0], ["H", "8c", 0, 0, 0.1165], ["H", "8f", 0.6874, 0.25, 0.125], ["H", "16g", 0.0664, 0.6258, 0.8276], ["C", "8c", 0, 0, 0.2061], ["C", "8c", 0, 0, 0.439], ["C", "16g", 0.0382, 0.5695, 0.8703], ["C", "16g", 0.0403, 0.5684, 0.9856], ["C", "16g", 0.0886, 0.64, 0.0449], ["O", "8f", 0.7512, 0.25, 0.125], ["O", "16g", 0.103, 0.7108, -0.0078], ["O", "16g", 0.1138, 0.6234, 0.1423]], "relaxed_in": "r²SCAN+rVV10", "starting_structure": "a measured one from the Crystallography Open Database"}, "ground_state": {"method": "r²SCAN+rVV10", "program": "dft", "energy_above_hull_meV_per_atom": 175, "band_gap_eV": 1.01, "magnetic_order": "antiferromagnetic"}, "notes_on_the_results": {"notes": ["At their nearest, the two edges' k-points lie 0.29 Å⁻¹ apart."]}, "run_times": {"this_property": ["HSE06 single point with band energies (72 atoms, 2×2×2 k-mesh, bands at 1 k-point, spin-polarised): 83 s on 32 vCPUs (AMD EPYC)."]}}